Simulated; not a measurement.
{"material": "amorphous SiO₂ on Si", "family": "amorphous oxides melted in DFT on cubic channels", "design": {"channel": "Si", "host": "Si", "guest": null, "share": 0.3, "nitrogen": 0}, "what": "one periodic stack of amorphous SiO₂ and Si(001), with two interfaces", "formula": "O102Si131", "method": "A stack is periodic, with two abrupt interfaces on Si(001), and has no native oxide, interlayer, hydrogen or fixed charge. The insulator has just enough extra anions to take the electrons of the faces' cut bonds. The insulator was first melted and quenched between the faces by the learned potential PET-MAD. It was melted again by Langevin dynamics in r²SCAN (420 eV, Γ point, steps of 3 fs, every mass set to 25 u), for 3.6 ps at 4500 K, and cooled over 8.1 ps. The channel was held as the potential had left it, and its outer three planes were freed below 1100 K. Then r²SCAN relaxed it for up to about eight steps at one k-point, with the channel's inner planes held, and lined up the two sides by the potentials at their atoms. The insulator's edges are medians over 6 cells of the glass alone, which PET-MAD quenched and r²SCAN relaxed. They are from PBE0 with 1/ε∞ of exact exchange, in one snapshot of PET-MAD's zero-point and 300 K vibrations. The channel's edges are HSE06's at r²SCAN's lattice, with the valence edge raised as spin–orbit coupling raises r²SCAN's. The code is our DFT code, but for the channel's lattice and spin–orbit shift and the glass's ε∞, which are VASP's.", "check_against_measurements": {"summary": "This method failed its check, on eight pairs whose measured values were already known, all by internal photoemission in one group. The insulator's conduction edge over the channel's valence edge was 0.46 eV off about its mean miss (root mean square), where 0.35 was asked. The same stacks gave about 0.6 without the DFT melt, and one value for every pair would give 0.22. The edge lay 0.4 eV too low on silicon, on average, with ZrO₂'s 0.9 eV too low, and 0.4 eV too high on Ge and GaAs. Barriers for holes weren't scored. The channel's gap, which the barrier for electrons subtracts, is unchecked, as are the density, the permittivity and the bonds.", "properties": {}}, "caveats": ["The channel's faces keep much of the shape that the potential gave them. In trials, about three quarters of silicon's bonds to the insulator outlasted the DFT melt, and a third of Ge's and GaAs's. A silica-rich glass may melt only in part, as half or more of a silica layer's bonds outlasted it too.", "A stack has a gap if r²SCAN gives it over 0.3 eV at its one k-point. The others are averaged in, and the mean is unsound if they are the majority.", "By our own rule, a cell is partly crystallised if its cations' strongest Bragg peak is over half a perfect crystal's. Glassy ones have 0.15 to 0.4 of it, and some lie between.", "The hybrid's gaps of these glasses can miss those of real films by about 2 eV either way. Silica's is 9.9 eV against a measured 8.9 (Afanas'ev and Stesmans, 2000)."], "against_photoemission": "In this design's mean, the insulator's conduction edge over the channel's valence edge is 0.21 eV above the median of 3 series of measurements (whose values span 0.2 eV), and the barrier for holes is 0.72 eV above the median of 5 series of measurements (whose values span 0.5 eV). Without the DFT melt, the insulator's conduction edge over the channel's valence edge is within 0.1 eV of the median of 3 series of measurements (whose values span 0.2 eV), and the barrier for holes is 0.92 eV above the median of 5 series of measurements (whose values span 0.5 eV).", "this_stack": {"electron_barrier_ev": 3.393, "hole_barrier_ev": 5.32, "r2scan_gap_at_one_k_point_ev": 1.306}, "mean_of_all_stacks": {"electron_barrier_ev": 3.492, "hole_barrier_ev": 5.221, "percent_with_a_gap": 75.0}, "partly_crystallised": false, "strongest_bragg_peak_of_the_cations": 0.176, "mean_atom_of_the_channel_faces": {"bonds_to_insulator_anions": 2.188, "bonds_to_insulator_cations": 0.062, "bonds_along_the_face": 0.0, "share_with_under_four_bonds": 0.0}, "largest_force_left_ev_angstrom": 0.114, "without_the_dft_melt": {"electron_barrier_ev": 3.246, "hole_barrier_ev": 5.467}, "share_of_face_bonds_that_outlasted_the_dft_melt": 0.91, "share_of_insulator_bonds_that_outlasted_it": 0.72, "oxygen_oxygen_bonds": 0, "structure_from_learned_potential": {"lattice_angstrom": [[10.88, 0.0, 0.0], [0.0, 10.88, 0.0], [0.0, 0.0, 32.275]], "sites_fractional": [["Si", 0.9491, 0.9203, 0.415], ["Si", 0.2731, 0.2609, 0.4325], ["Si", 0.0466, 0.5284, 0.4222], ["Si", 0.2482, 0.7362, 0.4286], ["Si", 0.5174, 0.0357, 0.4169], ["Si", 0.7378, 0.2229, 0.4181], ["Si", 0.5479, 0.5333, 0.4219], ["Si", 0.7024, 0.7752, 0.4214], ["Si", 0.1432, 0.3766, 0.3838], ["Si", 0.3721, 0.1421, 0.3807], ["Si", 0.1368, 0.8697, 0.3837], ["Si", 0.3851, 0.6271, 0.3838], ["Si", 0.638, 0.3789, 0.3804], ["Si", 0.8792, 0.106, 0.3806], ["Si", 0.6068, 0.8902, 0.3732], ["Si", 0.9051, 0.6377, 0.3794], ["Si", 0.0065, 0.2489, 0.3412], ["Si", 0.2513, 0.0057, 0.3398], ["Si", 0.0163, 0.7587, 0.3348], ["Si", 0.2575, 0.5023, 0.339], ["Si", 0.5034, 0.2577, 0.3378], ["Si", 0.7496, 0.0009, 0.3349], ["Si", 0.4939, 0.7485, 0.3359], ["Si", 0.7614, 0.5092, 0.339], ["Si", 0.125, 0.125, 0.295], ["Si", 0.375, 0.375, 0.295], ["Si", 0.125, 0.625, 0.295], ["Si", 0.375, 0.875, 0.295], ["Si", 0.625, 0.125, 0.295], ["Si", 0.875, 0.375, 0.295], ["Si", 0.625, 0.625, 0.295], ["Si", 0.875, 0.875, 0.295], ["Si", 0.0, 0.0, 0.2528], ["Si", 0.25, 0.25, 0.2528], ["Si", 0.0, 0.5, 0.2528], ["Si", 0.25, 0.75, 0.2528], ["Si", 0.5, 0.0, 0.2528], ["Si", 0.75, 0.25, 0.2528], ["Si", 0.5, 0.5, 0.2528], ["Si", 0.75, 0.75, 0.2528], ["Si", 0.125, 0.375, 0.2107], ["Si", 0.375, 0.125, 0.2107], ["Si", 0.125, 0.875, 0.2107], ["Si", 0.375, 0.625, 0.2107], ["Si", 0.625, 0.375, 0.2107], ["Si", 0.875, 0.125, 0.2107], ["Si", 0.625, 0.875, 0.2107], ["Si", 0.875, 0.625, 0.2107], ["Si", 0.0, 0.25, 0.1685], ["Si", 0.25, 0.0, 0.1685], ["Si", 0.0, 0.75, 0.1685], ["Si", 0.25, 0.5, 0.1685], ["Si", 0.5, 0.25, 0.1685], ["Si", 0.75, 0.0, 0.1685], ["Si", 0.5, 0.75, 0.1685], ["Si", 0.75, 0.5, 0.1685], ["Si", 0.125, 0.125, 0.1264], ["Si", 0.375, 0.375, 0.1264], ["Si", 0.125, 0.625, 0.1264], ["Si", 0.375, 0.875, 0.1264], ["Si", 0.625, 0.125, 0.1264], ["Si", 0.875, 0.375, 0.1264], ["Si", 0.625, 0.625, 0.1264], ["Si", 0.875, 0.875, 0.1264], ["Si", 0.0038, 0.9974, 0.0844], ["Si", 0.2458, 0.2585, 0.0842], ["Si", 0.997, 0.5027, 0.0876], ["Si", 0.2503, 0.749, 0.0836], ["Si", 0.4913, 0.0074, 0.0832], ["Si", 0.7474, 0.2502, 0.0856], ["Si", 0.5, 0.4937, 0.0789], ["Si", 0.7444, 0.7512, 0.0861], ["Si", 0.123, 0.3949, 0.0437], ["Si", 0.3742, 0.1459, 0.0403], ["Si", 0.1257, 0.8684, 0.0395], ["Si", 0.3629, 0.6218, 0.0386], ["Si", 0.6324, 0.3545, 0.0362], ["Si", 0.8726, 0.1268, 0.046], ["Si", 0.6241, 0.8802, 0.0445], ["Si", 0.8597, 0.6091, 0.0475], ["Si", 0.997, 0.2597, 0.0098], ["Si", 0.1968, 0.0598, 0.0149], ["Si", 0.9648, 0.75, 0.0093], ["Si", 0.2224, 0.5174, 0.9906], ["Si", 0.5701, 0.2391, 0.9762], ["Si", 0.7792, 0.9783, 0.0045], ["Si", 0.4934, 0.7575, 0.0052], ["Si", 0.7902, 0.4573, 0.9974], ["O", 0.0895, 0.4429, 0.5392], ["Si", 0.281, 0.0302, 0.6231], ["Si", 0.9759, 0.8872, 0.878], ["O", 0.6356, 0.1898, 0.8643], ["Si", 0.2258, 0.3986, 0.5496], ["O", 0.5174, 0.3777, 0.5395], ["O", 0.4426, 0.2763, 0.8127], ["O", 0.3828, 0.9318, 0.7361], ["O", 0.2035, 0.2682, 0.7882], ["O", 0.2392, 0.2533, 0.5385], ["O", 0.7777, 0.5141, 0.8027], ["O", 0.4813, 0.1183, 0.6771], ["O", 0.0232, 0.8821, 0.8312], ["O", 0.6766, 0.2576, 0.9411], ["Si", 0.9647, 0.392, 0.8805], ["O", 0.3856, 0.6993, 0.6439], ["O", 0.3543, 0.0161, 0.9223], ["O", 0.3365, 0.1651, 0.6125], ["Si", 0.899, 0.2647, 0.7226], ["O", 0.9895, 0.4535, 0.4613], ["O", 0.8554, 0.7734, 0.4084], ["O", 0.5951, 0.4093, 0.8781], ["Si", 0.0369, 0.9911, 0.5684], ["O", 0.581, 0.6317, 0.8985], ["O", 0.8606, 0.406, 0.525], ["O", 0.1452, 0.0081, 0.603], ["O", 0.7696, 0.9999, 0.9545], ["O", 0.9655, 0.85, 0.7556], ["Si", 0.5034, 0.5242, 0.8751], ["O", 0.9355, 0.6636, 0.588], ["Si", 0.7601, 0.0588, 0.5629], ["O", 0.1246, 0.3243, 0.6521], ["O", 0.9404, 0.3301, 0.5973], ["O", 0.0078, 0.5189, 0.9037], ["O", 0.7906, 0.2572, 0.8045], ["O", 0.5856, 0.566, 0.7623], ["O", 0.5592, 0.6445, 0.9802], ["Si", 0.7247, 0.613, 0.7694], ["Si", 0.5252, 0.6701, 0.6283], ["Si", 0.9506, 0.7388, 0.5458], ["O", 0.0452, 0.7701, 0.9006], ["Si", 0.3462, 0.2908, 0.774], ["O", 0.5174, 0.5337, 0.6076], ["Si", 0.0969, 0.1649, 0.781], ["O", 0.2401, 0.7584, 0.7038], ["O", 0.2473, 0.3968, 0.9611], ["Si", 0.9835, 0.6562, 0.6351], ["O", 0.8982, 0.2954, 0.6745], ["O", 0.7624, 0.0291, 0.5134], ["O", 0.2988, 0.8031, 0.4713], ["O", 0.3903, 0.9412, 0.605], ["O", 0.8246, 0.3503, 0.8891], ["Si", 0.8163, 0.8648, 0.7603], ["Si", 0.5317, 0.1661, 0.8287], ["Si", 0.4353, 0.4154, 0.4986], ["O", 0.7835, 0.6126, 0.7231], ["O", 0.3651, 0.3334, 0.6671], ["O", 0.9755, 0.6346, 0.5112], ["O", 0.0133, 0.1605, 0.8232], ["O", 0.6627, 0.6333, 0.425], ["O", 0.4407, 0.8623, 0.9731], ["Si", 0.4469, 0.5598, 0.7791], ["Si", 0.7438, 0.1376, 0.7766], ["O", 0.9541, 0.6774, 0.9654], ["O", 0.6323, 0.6848, 0.6638], ["O", 0.0989, 0.1516, 0.9909], ["Si", 0.0633, 0.1417, 0.8702], ["Si", 0.0799, 0.8912, 0.785], ["O", 0.9034, 0.3899, 0.75], ["O", 0.0493, 0.85, 0.5512], ["O", 0.017, 0.1898, 0.7396], ["O", 0.0494, 0.2736, 0.8941], ["Si", 0.36, 0.3674, 0.9302], ["O", 0.2035, 0.0987, 0.8642], ["O", 0.6281, 0.1277, 0.4325], ["O", 0.2676, 0.0257, 0.6739], ["O", 0.926, 0.9242, 0.465], ["O", 0.3826, 0.315, 0.464], ["O", 0.172, 0.6182, 0.956], ["O", 0.5308, 0.0934, 0.9713], ["Si", 0.4392, 0.224, 0.6435], ["Si", 0.2494, 0.4039, 0.6468], ["O", 0.9781, 0.5146, 0.6496], ["O", 0.2396, 0.53, 0.6725], ["O", 0.0044, 0.0262, 0.8954], ["Si", 0.5687, 0.4081, 0.5867], ["O", 0.1455, 0.6305, 0.4404], ["O", 0.7157, 0.4286, 0.5867], ["O", 0.2826, 0.021, 0.512], ["Si", 0.5118, 0.9037, 0.5779], ["O", 0.3605, 0.1776, 0.7407], ["O", 0.9713, 0.4107, 0.8307], ["O", 0.5603, 0.7724, 0.5941], ["O", 0.3718, 0.4368, 0.7627], ["O", 0.8821, 0.7318, 0.6611], ["Si", 0.6546, 0.6369, 0.942], ["O", 0.5867, 0.933, 0.9108], ["O", 0.7302, 0.7636, 0.9425], ["O", 0.7536, 0.752, 0.7875], ["O", 0.7583, 0.2063, 0.5645], ["O", 0.9027, 0.3582, 0.985], ["Si", 0.9779, 0.4854, 0.51], ["O", 0.7751, 0.1838, 0.7301], ["Si", 0.8039, 0.9011, 0.4938], ["O", 0.3917, 0.6888, 0.7626], ["O", 0.2636, 0.4274, 0.597], ["O", 0.4699, 0.3407, 0.9623], ["Si", 0.7585, 0.7195, 0.6887], ["O", 0.4564, 0.561, 0.8297], ["Si", 0.3361, 0.1099, 0.8838], ["O", 0.6005, 0.1171, 0.7877], ["Si", 0.6858, 0.3017, 0.8932], ["O", 0.8247, 0.8046, 0.5309], ["Si", 0.8206, 0.3403, 0.5681], ["O", 0.8931, 0.013, 0.5831], ["O", 0.6965, 0.8439, 0.4654], ["Si", 0.9855, 0.3684, 0.6429], ["O", 0.0628, 0.0898, 0.5311], ["O", 0.4578, 0.9753, 0.4577], ["Si", 0.1908, 0.1382, 0.5111], ["Si", 0.0474, 0.644, 0.9283], ["O", 0.8001, 0.9996, 0.782], ["O", 0.2006, 0.807, 0.7804], ["Si", 0.2496, 0.6753, 0.6631], ["O", 0.6313, 0.9986, 0.5806], ["Si", 0.3737, 0.0604, 0.7088], ["O", 0.3141, 0.4774, 0.5189], ["O", 0.8834, 0.8729, 0.0068], ["O", 0.5444, 0.2888, 0.6162], ["O", 0.7421, 0.5207, 0.9539], ["O", 0.3834, 0.489, 0.9028], ["O", 0.4372, 0.0702, 0.8499], ["Si", 0.7294, 0.897, 0.9204], ["O", 0.4647, 0.8794, 0.5307], ["O", 0.5158, 0.5083, 0.4706], ["Si", 0.4819, 0.9762, 0.944], ["O", 0.1244, 0.7083, 0.6369], ["O", 0.751, 0.8494, 0.7147], ["O", 0.1777, 0.1839, 0.463], ["O", 0.8259, 0.8828, 0.8826], ["Si", 0.8597, 0.391, 0.7978], ["Si", 0.3085, 0.801, 0.7456], ["O", 0.3473, 0.2491, 0.9009], ["O", 0.1403, 0.0246, 0.7749], ["Si", 0.3738, 0.917, 0.4934]]}, "structure_after_r2scan_melt": {"lattice_angstrom": [[10.88, 0.0, 0.0], [0.0, 10.88, 0.0], [0.0, 0.0, 32.275]], "sites_fractional": [["Si", 0.9668, 0.9692, 0.4201], ["Si", 0.2688, 0.2504, 0.4266], ["Si", 0.0479, 0.5148, 0.4228], ["Si", 0.2409, 0.7345, 0.4221], ["Si", 0.5052, 0.0204, 0.4147], ["Si", 0.7222, 0.219, 0.4205], ["Si", 0.5304, 0.5169, 0.4233], ["Si", 0.7017, 0.7551, 0.4242], ["Si", 0.1403, 0.3681, 0.3811], ["Si", 0.364, 0.1253, 0.3766], ["Si", 0.1188, 0.8675, 0.3805], ["Si", 0.3819, 0.6211, 0.3822], ["Si", 0.6234, 0.371, 0.3804], ["Si", 0.8763, 0.1224, 0.3804], ["Si", 0.6146, 0.8791, 0.3755], ["Si", 0.8954, 0.61, 0.3798], ["Si", 0.0023, 0.2506, 0.339], ["Si", 0.241, 0.9961, 0.3377], ["Si", 0.0026, 0.7448, 0.3353], ["Si", 0.2534, 0.4977, 0.3371], ["Si", 0.4978, 0.2523, 0.3369], ["Si", 0.7502, 0.0011, 0.3367], ["Si", 0.4948, 0.7496, 0.3362], ["Si", 0.7499, 0.4978, 0.3394], ["Si", 0.125, 0.125, 0.295], ["Si", 0.375, 0.375, 0.295], ["Si", 0.125, 0.625, 0.295], ["Si", 0.375, 0.875, 0.295], ["Si", 0.625, 0.125, 0.295], ["Si", 0.875, 0.375, 0.295], ["Si", 0.625, 0.625, 0.295], ["Si", 0.875, 0.875, 0.295], ["Si", 0.0, 0.0, 0.2528], ["Si", 0.25, 0.25, 0.2528], ["Si", 0.0, 0.5, 0.2528], ["Si", 0.25, 0.75, 0.2528], ["Si", 0.5, 0.0, 0.2528], ["Si", 0.75, 0.25, 0.2528], ["Si", 0.5, 0.5, 0.2528], ["Si", 0.75, 0.75, 0.2528], ["Si", 0.125, 0.375, 0.2107], ["Si", 0.375, 0.125, 0.2107], ["Si", 0.125, 0.875, 0.2107], ["Si", 0.375, 0.625, 0.2107], ["Si", 0.625, 0.375, 0.2107], ["Si", 0.875, 0.125, 0.2107], ["Si", 0.625, 0.875, 0.2107], ["Si", 0.875, 0.625, 0.2107], ["Si", 0.0, 0.25, 0.1685], ["Si", 0.25, 0.0, 0.1685], ["Si", 0.0, 0.75, 0.1685], ["Si", 0.25, 0.5, 0.1685], ["Si", 0.5, 0.25, 0.1685], ["Si", 0.75, 0.0, 0.1685], ["Si", 0.5, 0.75, 0.1685], ["Si", 0.75, 0.5, 0.1685], ["Si", 0.125, 0.125, 0.1264], ["Si", 0.375, 0.375, 0.1264], ["Si", 0.125, 0.625, 0.1264], ["Si", 0.375, 0.875, 0.1264], ["Si", 0.625, 0.125, 0.1264], ["Si", 0.875, 0.375, 0.1264], ["Si", 0.625, 0.625, 0.1264], ["Si", 0.875, 0.875, 0.1264], ["Si", 0.9987, 0.9949, 0.0843], ["Si", 0.249, 0.2574, 0.0831], ["Si", 0.9974, 0.5024, 0.0868], ["Si", 0.2508, 0.7494, 0.0838], ["Si", 0.4951, 0.0081, 0.0823], ["Si", 0.7463, 0.2571, 0.0833], ["Si", 0.5045, 0.5029, 0.0815], ["Si", 0.7446, 0.7557, 0.0869], ["Si", 0.1203, 0.3862, 0.0418], ["Si", 0.3626, 0.1253, 0.0392], ["Si", 0.1153, 0.8668, 0.0397], ["Si", 0.3748, 0.63, 0.0393], ["Si", 0.6887, 0.4378, 0.0459], ["Si", 0.8637, 0.1179, 0.0419], ["Si", 0.6276, 0.8836, 0.0431], ["Si", 0.8448, 0.5983, 0.0508], ["Si", 0.9871, 0.2511, 0.0067], ["Si", 0.1899, 0.043, 1.0], ["Si", 0.9574, 0.7306, 0.0071], ["Si", 0.2498, 0.5034, 0.9972], ["Si", 0.5209, 0.2062, 0.9607], ["Si", 0.7813, 0.9617, 0.9956], ["Si", 0.5062, 0.7627, 0.0024], ["Si", 0.7433, 0.3883, 0.9774], ["O", 0.1345, 0.4029, 0.5389], ["Si", 0.3288, 0.1258, 0.6126], ["Si", 0.2422, 0.7429, 0.8804], ["O", 0.8065, 0.1734, 0.8215], ["Si", 0.2667, 0.3809, 0.562], ["O", 0.5645, 0.2485, 0.5058], ["O", 0.8459, 0.3551, 0.7451], ["O", 0.4451, 0.9261, 0.7739], ["O", 0.2139, 0.2416, 0.7828], ["O", 0.7558, 0.2576, 0.4671], ["O", 0.8992, 0.5915, 0.7597], ["O", 0.5732, 0.1507, 0.7884], ["O", 0.3262, 0.629, 0.8653], ["O", 0.2423, 0.0039, 0.9543], ["Si", 0.0822, 0.3779, 0.8792], ["O", 0.4685, 0.7177, 0.6382], ["O", 0.5747, 0.0748, 0.9459], ["O", 0.3754, 0.3042, 0.7022], ["Si", 0.9029, 0.2372, 0.7221], ["O", 0.0124, 0.458, 0.4675], ["O", 0.8408, 0.7104, 0.4132], ["O", 0.6953, 0.3294, 0.8504], ["Si", 0.15, 0.9861, 0.5587], ["O", 0.546, 0.5893, 0.902], ["O", 0.8932, 0.4471, 0.5359], ["O", 0.2176, 0.0267, 0.6], ["O", 0.6393, 0.2954, 0.9605], ["O", 0.0317, 0.8239, 0.8106], ["Si", 0.431, 0.527, 0.8774], ["O", 0.8903, 0.7247, 0.5796], ["Si", 0.6991, 0.1627, 0.508], ["O", 0.1095, 0.4286, 0.6473], ["O", 0.9416, 0.3082, 0.5988], ["O", 0.0182, 0.4912, 0.9043], ["O", 0.6796, 0.5675, 0.7933], ["O", 0.7272, 0.712, 0.7262], ["O", 0.6023, 0.6848, 0.9739], ["Si", 0.7736, 0.6605, 0.7707], ["Si", 0.6038, 0.7576, 0.6228], ["Si", 0.9861, 0.7563, 0.5418], ["O", 0.1047, 0.7, 0.8913], ["Si", 0.4032, 0.4295, 0.7275], ["O", 0.6532, 0.4502, 0.6706], ["Si", 0.1555, 0.1308, 0.7558], ["O", 0.3958, 0.7732, 0.7113], ["O", 0.3459, 0.4237, 0.9688], ["Si", 0.9292, 0.6508, 0.6212], ["O", 0.9404, 0.2873, 0.6773], ["O", 0.7948, 0.0461, 0.4911], ["O", 0.2947, 0.7895, 0.4681], ["O", 0.4505, 0.0634, 0.5928], ["O", 0.9636, 0.2855, 0.8728], ["Si", 0.8928, 0.8707, 0.8181], ["Si", 0.6555, 0.193, 0.8289], ["Si", 0.4667, 0.3479, 0.4903], ["O", 0.799, 0.7649, 0.8049], ["O", 0.5231, 0.433, 0.7564], ["O", 0.0451, 0.6312, 0.5237], ["O", 0.1514, 0.4169, 0.8351], ["O", 0.6191, 0.6355, 0.4298], ["O", 0.439, 0.8735, 0.977], ["Si", 0.5337, 0.5429, 0.7908], ["Si", 0.8017, 0.998, 0.7419], ["O", 0.9686, 0.6855, 0.9583], ["O", 0.6812, 0.8272, 0.6584], ["O", 0.0916, 0.1521, 0.9868], ["Si", 0.1849, 0.3877, 0.787], ["Si", 0.1697, 0.8714, 0.8037], ["O", 0.8955, 0.4259, 0.8187], ["O", 0.0922, 0.8519, 0.5597], ["O", 0.0174, 0.1688, 0.7442], ["O", 0.1982, 0.3298, 0.9067], ["Si", 0.3392, 0.3723, 0.9204], ["O", 0.4133, 0.9729, 0.8996], ["O", 0.6145, 0.1134, 0.4275], ["O", 0.4715, 0.0885, 0.7134], ["O", 0.0638, 0.0259, 0.4567], ["O", 0.3948, 0.3008, 0.4487], ["O", 0.1733, 0.5797, 0.9614], ["O", 0.4236, 0.2494, 0.9256], ["Si", 0.3554, 0.1592, 0.6904], ["Si", 0.1838, 0.5474, 0.6294], ["O", 0.878, 0.5075, 0.6346], ["O", 0.2479, 0.6428, 0.6602], ["O", 0.2929, 0.7834, 0.9252], ["Si", 0.7027, 0.4921, 0.6286], ["O", 0.1386, 0.6312, 0.4359], ["O", 0.7149, 0.4071, 0.5882], ["O", 0.2828, 0.2513, 0.588], ["Si", 0.5288, 0.9717, 0.5618], ["O", 0.2275, 0.112, 0.712], ["O", 0.068, 0.4276, 0.7597], ["O", 0.5928, 0.8613, 0.5872], ["O", 0.4215, 0.5363, 0.6936], ["O", 0.8984, 0.7215, 0.6634], ["Si", 0.6602, 0.6251, 0.9322], ["O", 0.6344, 0.9069, 0.8874], ["O", 0.7544, 0.7214, 0.9117], ["O", 0.8694, 0.8997, 0.8667], ["O", 0.7841, 0.2196, 0.5451], ["O", 0.8857, 0.327, 0.9767], ["Si", 0.0252, 0.4828, 0.5173], ["O", 0.8004, 0.1324, 0.7209], ["Si", 0.8324, 0.9144, 0.4752], ["O", 0.4704, 0.6754, 0.7807], ["O", 0.2785, 0.4967, 0.595], ["O", 0.4573, 0.1953, 0.0061], ["Si", 0.7889, 0.788, 0.6894], ["O", 0.484, 0.482, 0.8336], ["Si", 0.5511, 0.0239, 0.899], ["O", 0.6585, 0.9625, 0.7473], ["Si", 0.8438, 0.3066, 0.8426], ["O", 0.9164, 0.8326, 0.5071], ["Si", 0.8328, 0.3424, 0.5653], ["O", 0.072, 0.0994, 0.5367], ["O", 0.71, 0.8286, 0.4675], ["Si", 0.9699, 0.3781, 0.641], ["O", 0.2386, 0.9927, 0.5107], ["O", 0.4285, 0.9837, 0.4573], ["Si", 0.1336, 0.0958, 0.491], ["Si", 0.0646, 0.6117, 0.9291], ["O", 0.8717, 0.9832, 0.7859], ["O", 0.2493, 0.7822, 0.7738], ["Si", 0.3871, 0.668, 0.6761], ["O", 0.6161, 0.0514, 0.5339], ["Si", 0.5341, 0.036, 0.7561], ["O", 0.3715, 0.3817, 0.5275], ["O", 0.8789, 0.855, 0.0064], ["O", 0.6825, 0.6341, 0.6114], ["O", 0.7416, 0.5043, 0.9447], ["O", 0.2944, 0.4591, 0.7622], ["O", 0.2381, 0.8581, 0.8489], ["Si", 0.7694, 0.8659, 0.9026], ["O", 0.431, 0.8903, 0.5333], ["O", 0.5161, 0.4789, 0.4723], ["Si", 0.3482, 0.9115, 0.939], ["O", 0.0713, 0.6285, 0.6111], ["O", 0.8599, 0.9045, 0.7086], ["O", 0.1954, 0.2149, 0.4709], ["O", 0.794, 0.9503, 0.9439], ["Si", 0.9263, 0.4527, 0.7711], ["Si", 0.3943, 0.7899, 0.7609], ["O", 0.5823, 0.1278, 0.8661], ["O", 0.1648, 0.0087, 0.7843], ["Si", 0.3578, 0.9039, 0.4911]]}, "structure_after_r2scan": {"lattice_angstrom": [[10.88, 0.0, 0.0], [0.0, 10.88, 0.0], [0.0, 0.0, 32.275]], "sites_fractional": [["Si", 0.9636, 0.9712, 0.4198], ["Si", 0.2684, 0.2551, 0.426], ["Si", 0.0417, 0.5155, 0.423], ["Si", 0.232, 0.7339, 0.4226], ["Si", 0.5028, 0.0201, 0.4139], ["Si", 0.7176, 0.2207, 0.4213], ["Si", 0.5275, 0.5213, 0.4254], ["Si", 0.6961, 0.7594, 0.4246], ["Si", 0.1374, 0.3707, 0.3819], ["Si", 0.3602, 0.1259, 0.3767], ["Si", 0.114, 0.8671, 0.38], ["Si", 0.3754, 0.6211, 0.3832], ["Si", 0.6231, 0.3754, 0.3814], ["Si", 0.8705, 0.1248, 0.3802], ["Si", 0.611, 0.8785, 0.3742], ["Si", 0.8921, 0.6114, 0.3806], ["Si", 0.0015, 0.2496, 0.3391], ["Si", 0.2405, 0.9936, 0.3371], ["Si", 0.9989, 0.7434, 0.3357], ["Si", 0.2529, 0.4998, 0.3379], ["Si", 0.4965, 0.2526, 0.3376], ["Si", 0.7496, 0.0005, 0.3363], ["Si", 0.4923, 0.7435, 0.3363], ["Si", 0.751, 0.4977, 0.3387], ["Si", 0.125, 0.125, 0.295], ["Si", 0.375, 0.375, 0.295], ["Si", 0.125, 0.625, 0.295], ["Si", 0.375, 0.875, 0.295], ["Si", 0.625, 0.125, 0.295], ["Si", 0.875, 0.375, 0.295], ["Si", 0.625, 0.625, 0.295], ["Si", 0.875, 0.875, 0.295], ["Si", 0.0, 0.0, 0.2528], ["Si", 0.25, 0.25, 0.2528], ["Si", 0.0, 0.5, 0.2528], ["Si", 0.25, 0.75, 0.2528], ["Si", 0.5, 0.0, 0.2528], ["Si", 0.75, 0.25, 0.2528], ["Si", 0.5, 0.5, 0.2528], ["Si", 0.75, 0.75, 0.2528], ["Si", 0.125, 0.375, 0.2107], ["Si", 0.375, 0.125, 0.2107], ["Si", 0.125, 0.875, 0.2107], ["Si", 0.375, 0.625, 0.2107], ["Si", 0.625, 0.375, 0.2107], ["Si", 0.875, 0.125, 0.2107], ["Si", 0.625, 0.875, 0.2107], ["Si", 0.875, 0.625, 0.2107], ["Si", 0.0, 0.25, 0.1685], ["Si", 0.25, 0.0, 0.1685], ["Si", 0.0, 0.75, 0.1685], ["Si", 0.25, 0.5, 0.1685], ["Si", 0.5, 0.25, 0.1685], ["Si", 0.75, 0.0, 0.1685], ["Si", 0.5, 0.75, 0.1685], ["Si", 0.75, 0.5, 0.1685], ["Si", 0.125, 0.125, 0.1264], ["Si", 0.375, 0.375, 0.1264], ["Si", 0.125, 0.625, 0.1264], ["Si", 0.375, 0.875, 0.1264], ["Si", 0.625, 0.125, 0.1264], ["Si", 0.875, 0.375, 0.1264], ["Si", 0.625, 0.625, 0.1264], ["Si", 0.875, 0.875, 0.1264], ["Si", 0.9988, 0.9942, 0.0836], ["Si", 0.2475, 0.2587, 0.0836], ["Si", 0.9992, 0.5002, 0.0869], ["Si", 0.2508, 0.7513, 0.0828], ["Si", 0.4938, 0.0054, 0.0829], ["Si", 0.7498, 0.2532, 0.0836], ["Si", 0.5061, 0.5015, 0.0809], ["Si", 0.7439, 0.7548, 0.0859], ["Si", 0.1164, 0.3817, 0.0413], ["Si", 0.3643, 0.1302, 0.0404], ["Si", 0.1164, 0.8627, 0.0385], ["Si", 0.3724, 0.624, 0.0397], ["Si", 0.6897, 0.4307, 0.0441], ["Si", 0.8621, 0.1132, 0.0425], ["Si", 0.6207, 0.8798, 0.0416], ["Si", 0.8441, 0.5962, 0.0504], ["Si", 0.987, 0.2426, 0.0062], ["Si", 0.1962, 0.0444, 0.002], ["Si", 0.9589, 0.7281, 0.0063], ["Si", 0.2451, 0.5003, 0.9972], ["Si", 0.5193, 0.1987, 0.9596], ["Si", 0.7765, 0.9567, 0.996], ["Si", 0.5047, 0.7498, 0.0011], ["Si", 0.7454, 0.3739, 0.9764], ["O", 0.1268, 0.4037, 0.5388], ["Si", 0.3235, 0.1283, 0.612], ["Si", 0.2189, 0.7491, 0.8817], ["O", 0.7941, 0.1729, 0.8205], ["Si", 0.2593, 0.3824, 0.5619], ["O", 0.5526, 0.2454, 0.5063], ["O", 0.8305, 0.3502, 0.7492], ["O", 0.4296, 0.9296, 0.7738], ["O", 0.2, 0.2356, 0.7841], ["O", 0.7465, 0.2572, 0.4684], ["O", 0.8862, 0.5896, 0.7643], ["O", 0.5613, 0.1523, 0.7882], ["O", 0.3296, 0.6523, 0.8747], ["O", 0.274, 0.0253, 0.9593], ["Si", 0.0761, 0.3667, 0.8808], ["O", 0.4621, 0.7098, 0.6382], ["O", 0.5546, 0.0615, 0.944], ["O", 0.3603, 0.3054, 0.7022], ["Si", 0.8883, 0.2395, 0.7225], ["O", 0.0074, 0.455, 0.4678], ["O", 0.8326, 0.7092, 0.414], ["O", 0.6802, 0.3189, 0.8549], ["Si", 0.1465, 0.988, 0.5564], ["O", 0.5456, 0.5818, 0.9045], ["O", 0.8862, 0.4437, 0.5359], ["O", 0.2134, 0.0275, 0.5982], ["O", 0.6491, 0.2703, 0.9608], ["O", 0.0132, 0.8139, 0.8071], ["Si", 0.4215, 0.5351, 0.881], ["O", 0.8832, 0.7313, 0.5785], ["Si", 0.6903, 0.1623, 0.5083], ["O", 0.096, 0.435, 0.6485], ["O", 0.9283, 0.3097, 0.5994], ["O", 0.0134, 0.4717, 0.9097], ["O", 0.6619, 0.5701, 0.7936], ["O", 0.7199, 0.7075, 0.7261], ["O", 0.6067, 0.6654, 0.9768], ["Si", 0.7578, 0.6605, 0.7717], ["Si", 0.595, 0.7606, 0.6238], ["Si", 0.9812, 0.7597, 0.5412], ["O", 0.0911, 0.6762, 0.8875], ["Si", 0.3866, 0.4279, 0.7291], ["O", 0.6429, 0.455, 0.6694], ["Si", 0.1432, 0.1276, 0.7553], ["O", 0.3852, 0.7804, 0.7096], ["O", 0.333, 0.4093, 0.9699], ["Si", 0.9201, 0.6584, 0.6204], ["O", 0.9202, 0.299, 0.6782], ["O", 0.7956, 0.0525, 0.4922], ["O", 0.2855, 0.7911, 0.4673], ["O", 0.4435, 0.064, 0.5912], ["O", 0.9572, 0.2732, 0.8736], ["Si", 0.8783, 0.867, 0.8178], ["Si", 0.644, 0.1877, 0.8295], ["Si", 0.4616, 0.3499, 0.491], ["O", 0.7755, 0.7683, 0.805], ["O", 0.5055, 0.4338, 0.7586], ["O", 0.0368, 0.6316, 0.5239], ["O", 0.1422, 0.4109, 0.8372], ["O", 0.6113, 0.6426, 0.4323], ["O", 0.4335, 0.8385, 0.9681], ["Si", 0.5166, 0.5458, 0.7917], ["Si", 0.7885, 0.9994, 0.7429], ["O", 0.9665, 0.6762, 0.9586], ["O", 0.6676, 0.8303, 0.6607], ["O", 0.0895, 0.1438, 0.9869], ["Si", 0.1713, 0.3814, 0.7885], ["Si", 0.1503, 0.8674, 0.8014], ["O", 0.8771, 0.4238, 0.8228], ["O", 0.0908, 0.8527, 0.5584], ["O", 0.0079, 0.1708, 0.7413], ["O", 0.1962, 0.318, 0.907], ["Si", 0.3333, 0.3679, 0.921], ["O", 0.4014, 0.9557, 0.8955], ["O", 0.6126, 0.112, 0.4278], ["O", 0.4631, 0.0929, 0.7139], ["O", 0.0642, 0.0322, 0.4528], ["O", 0.3895, 0.3141, 0.4475], ["O", 0.1752, 0.5762, 0.9601], ["O", 0.4299, 0.2539, 0.9237], ["Si", 0.3476, 0.1601, 0.6906], ["Si", 0.1726, 0.5516, 0.6286], ["O", 0.8682, 0.5147, 0.6328], ["O", 0.2376, 0.6488, 0.6587], ["O", 0.2322, 0.8133, 0.9265], ["Si", 0.6949, 0.4983, 0.6281], ["O", 0.1348, 0.6276, 0.4365], ["O", 0.7041, 0.4115, 0.5876], ["O", 0.2766, 0.2542, 0.5882], ["Si", 0.5205, 0.9693, 0.5607], ["O", 0.2234, 0.1081, 0.7132], ["O", 0.0501, 0.4202, 0.7633], ["O", 0.5842, 0.8617, 0.5879], ["O", 0.4017, 0.5396, 0.6973], ["O", 0.8884, 0.7289, 0.6622], ["Si", 0.6619, 0.6121, 0.9337], ["O", 0.6261, 0.8901, 0.8881], ["O", 0.7556, 0.7126, 0.9138], ["O", 0.8607, 0.892, 0.8675], ["O", 0.7704, 0.2201, 0.5465], ["O", 0.8872, 0.3181, 0.9758], ["Si", 0.017, 0.4837, 0.5169], ["O", 0.7867, 0.1333, 0.7217], ["Si", 0.8294, 0.9205, 0.4754], ["O", 0.4524, 0.6777, 0.7799], ["O", 0.2679, 0.496, 0.5951], ["O", 0.4582, 0.1937, 0.0055], ["Si", 0.7802, 0.7909, 0.6899], ["O", 0.4617, 0.494, 0.8348], ["Si", 0.5403, 0.0064, 0.8973], ["O", 0.6457, 0.9626, 0.7476], ["Si", 0.832, 0.2998, 0.8457], ["O", 0.9153, 0.8383, 0.506], ["Si", 0.8195, 0.3436, 0.5656], ["O", 0.0656, 0.0983, 0.5346], ["O", 0.7064, 0.8387, 0.4669], ["Si", 0.9577, 0.3848, 0.6407], ["O", 0.2368, 0.9953, 0.5097], ["O", 0.4309, 0.9791, 0.4567], ["Si", 0.1306, 0.0989, 0.489], ["Si", 0.0592, 0.6003, 0.9293], ["O", 0.8587, 0.9817, 0.7866], ["O", 0.2348, 0.7846, 0.7714], ["Si", 0.3756, 0.6699, 0.6764], ["O", 0.6105, 0.045, 0.5322], ["Si", 0.5216, 0.0385, 0.7566], ["O", 0.3652, 0.3864, 0.5275], ["O", 0.875, 0.8497, 0.0056], ["O", 0.6757, 0.6398, 0.6113], ["O", 0.7404, 0.4892, 0.9441], ["O", 0.2777, 0.4532, 0.7636], ["O", 0.2121, 0.8547, 0.8469], ["Si", 0.7628, 0.8592, 0.9042], ["O", 0.4243, 0.8849, 0.5324], ["O", 0.5195, 0.4782, 0.474], ["Si", 0.3382, 0.9088, 0.9381], ["O", 0.0624, 0.6338, 0.6099], ["O", 0.8505, 0.9058, 0.7103], ["O", 0.1964, 0.2159, 0.4702], ["O", 0.7826, 0.9486, 0.9446], ["Si", 0.9098, 0.4486, 0.7749], ["Si", 0.3796, 0.7932, 0.7596], ["O", 0.5746, 0.1075, 0.8637], ["O", 0.1428, 0.0057, 0.7835], ["Si", 0.353, 0.9043, 0.4898]]}, "definitions": "The barrier for holes is the channel's valence edge less the insulator's, and that for electrons is the insulator's conduction edge less the channel's. By our own rule, the glass's valence edge passes over one filled level for every 20 anions, which in oxides usually puts it 0.2 to 0.7 eV under the highest, and with nitrogen can put it further. Its conduction edge passes over up to as many empty levels that are spread over fewer than ten atoms.", "run_times": ["r²SCAN and HSE06 on the channel's crystal in our DFT code (8 atoms): 26 s on 16 vCPUs (Intel Xeon).", "melt, quench and vibrations of the glass with PET-MAD, 6 runs (117 atoms): 2,438 to 2,602 s each on 4 vCPUs (AMD EPYC).", "r²SCAN relaxation of the glass in our DFT code, 6 runs (117 atoms): 114 to 294 s each on 16 vCPUs (AMD EPYC, Intel Xeon).", "levels of the glass in our DFT code, once with HSE06 and twice with dielectric-dependent PBE0, 6 runs (117 atoms): 205 to 374 s each on 16 vCPUs (AMD EPYC, Intel Xeon).", "melt and quench of the insulator on the channel with PET-MAD, 4 runs (233 atoms): 824 to 1,273 s each on 16 vCPUs (AMD EPYC, Intel Xeon).", "r²SCAN dynamics of the stack in our DFT code, 156 runs (233 atoms): 328 to 2,318 s each on 16 vCPUs (AMD EPYC, Intel Xeon).", "r²SCAN relaxation of the stack in our DFT code, 8 runs (233 atoms): 82 to 123 s each on 16 vCPUs (AMD EPYC, Intel Xeon)."]}